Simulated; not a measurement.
{"what": "The least recoil energy that knocks NH off a surface, as in sputtering and in the ion step of plasma atomic layer etching", "surface": "TiN(111), with a full layer of NH in the places of the next N", "kick": "It's given to the group NH, led by its N, along the outward normal. All its atoms get the same velocity, whereas a real collision usually hits one. Of a recoil of the N alone, only 93% would be the motion of the group as a whole, so its threshold could be quite different.", "series": "Other records change the material, its ending, the modifier, its coverage, the kicked atoms or the angle.", "method": "Born–Oppenheimer molecular dynamics in plane-wave PAW DFT, with r²SCAN in VASP, a cutoff of 400 eV and no dipole correction. It has a shifted 2×2 mesh, Gaussian smearing of 0.2 eV, whose free energy it follows, and the PAW files H, N, O and Ti_pv.", "search": "The kicked atoms are given one common velocity, and the rest start still, at 0 K. Velocity Verlet moves them on VASP's forces, with no thermostat and a time step that keeps each move under about 0.1 Å. As bonds stretch, the electrons are solved again from spin-polarised starts, and a lower state is taken. A trial near the threshold then goes back to about where that state became the lower. The energy that it still gains is added to the outward motion of the kicked atoms and their ligands. A trial ends once the leading atom has turned back, or has come clear, with whatever it carries, by 2.5 Å more than the covalent radii's sum and at least 4 Å, or by 0.8 Å less once it's over the whole slab and pulled by under 0.2 eV/Å. One that does neither in 1.6 ps or 700 steps, or that nears the slab's next image, counts as not leaving. One that is clear counts as leaving if it has energy to spare. That is its kinetic energy along the normal, less the binding that remains and the numerical drift of the total energy, of which a hot molecule, or one with atoms that weren't kicked, is charged only its rise's share. The binding comes from the slab and the fragment calculated apart, each neutral and as it stands. Kicks are tried until one that takes it off and one that doesn't lie within 6%. That assumes that a stronger kick never does less, which can fail where the atom runs into others or can take them with it. Where that seemed likely, a weaker kick was tried too.", "limits": "This is one site and one direction, and counts only the first flight. What leaves is taken to be neutral, and the electrons stay in their lowest state that was found. Their total spin is free to change, which a real flight may be too quick for, and would then cost more. There are no vibrations, which would spread the threshold, and no spin–orbit coupling, which would lower it for a heavy open-shell atom. It isn't the ion energy at which sputtering begins, since an ion passes on only part of its energy, and that has to be turned outwards.", "check_against_measurements": "Three thresholds in r²SCAN were checked against electron-beam damage. A threshold's largest part is the energy to free an atom, which was checked by 24 elements' cohesive energies, without zero-point or spin–orbit terms. In r²SCAN those are a mean of 0.36 eV (6%) off, and the differences between elements 0.51 eV (25%), of which 94% have the right sign. The three thresholds meet the marks that were set beforehand, and those differences miss theirs, of 20%. Neither check has a surface of this sort, so it's unchecked.", "slab": "Ti₄₈H₁₂N₄₈O₁₂, over 93 Å². The slab was cut from the bulk crystal, with 7 atomic layers, of which 4 are Ti. The lowest 3 are held at the bulk's places. A held layer of O covers its back. The full, ordered layer is an idealised ending. Its lattice is r²SCAN+rVV10's, from our DFT code. Its free atoms were relaxed in r²SCAN in VASP, to a largest force of 0.04 eV/Å.", "threshold_in_r²SCAN": {"eV": 6.94, "between_eV": [6.775, 7.098], "found": "as the middle of those two kicks, to within 2.3%", "the_N_leaves_just_above_it_as": "NH", "ratio_to_the_frozen_removal_energy": 1.12}, "the_kicked_atoms": {"about": "In r²SCAN, before the kick. Bonds are judged by distance, up to 1.25 times the covalent radii's sum, but none is counted between a compound's cations, and only one for an H on a non-metal. Bader's charges scatter by about 0.1 e between like atoms.", "kicked_mass_Da": 15.0, "depth_of_the_N_under_the_highest_atom_Å": 1.02, "bonds_to_the_rest_Å": {"N–Ti": [2.03, 2.03, 2.04]}, "bonds_within_the_group_Å": {"N–H": [1.02]}, "Bader_charges_e": {"the_kicked_N": -1.48, "the_whole_group": -1.03, "mean_of_the_atoms_that_hold_it": {"Ti": 1.92}}}, "frozen_removal_energy": {"about": "The energy to take the kicked atoms far away with every atom frozen, theirs and the slab's, as single points on the r²SCAN structure. The slab and the free atoms are each neutral, and each the lowest that a few starting spins led to. The other methods start from r²SCAN's electronic states, and only rVV10 has long-range dispersion. Nothing relaxes, so it's more than a desorption energy.", "eV": {"r²SCAN": 6.18, "r²SCAN+rVV10": 6.35, "PBEsol": 6.59, "RPBE": 5.5}, "the_methods": "agree that it costs energy", "spread_eV": 1.09, "spread_%_of_r²SCAN's": 17.6, "moments_in_r²SCAN_μB": {"free NH": 2, "the slab that is left": 0.04}}, "trials_in_r²SCAN": [{"kick_eV": 6.775, "outcome": "the N turned back", "after_fs": 124, "steps_calculated": 92, "highest_rise_of_the_group's_centre_Å": 2.22, "drift_of_the_total_energy_%_of_the_kick": -2.3}, {"kick_eV": 7.098, "outcome": "NH leaves", "after_fs": 96, "steps_calculated": 93, "highest_rise_of_the_group's_centre_Å": 3.34, "kinetic_energy_along_the_normal_eV": 0.28, "binding_that_remains_eV": 0.06, "spare_eV": 0.26, "drift_of_the_total_energy_%_of_the_kick": -0.6}, {"kick_eV": 7.437, "outcome": "NH leaves", "after_fs": 53, "steps_calculated": 53, "highest_rise_of_the_group's_centre_Å": 2.66, "kinetic_energy_along_the_normal_eV": 0.8, "binding_that_remains_eV": 0.12, "spare_eV": 0.72, "drift_of_the_total_energy_%_of_the_kick": -0.4}, {"kick_eV": 8.949, "outcome": "NH leaves", "after_fs": 40, "steps_calculated": 32, "highest_rise_of_the_group's_centre_Å": 2.75, "kinetic_energy_along_the_normal_eV": 2.19, "binding_that_remains_eV": 0.2, "spare_eV": 2.02, "gained_by_changes_of_spin_state_eV": 0.51, "drift_of_the_total_energy_%_of_the_kick": -0.4}], "tests_of_the_method": {"The frozen removal energy in r²SCAN on a shifted 3×3 mesh": {"eV": 6.18, "difference_eV": 0.01, "difference_%": 0.1}, "The frozen removal energy in r²SCAN with harder or semicore PAW files at 600 eV": {"eV": 6.26, "difference_eV": 0.08, "difference_%": 1.3}}, "structure": {"about": "In Å, with atoms counted from 0.", "cell": [[10.347, 0.0, 0.0], [-5.174, 8.961, 0.0], [0.0, 0.0, 24.4]], "symbols": ["Ti", "Ti", "Ti", "Ti", "Ti", "Ti", "Ti", "Ti", "Ti", "Ti", "Ti", "Ti", "N", "N", "N", "N", "N", "N", "N", "N", "N", "N", "N", "N", "Ti", "Ti", "Ti", "Ti", "Ti", "Ti", "Ti", "Ti", "Ti", "Ti", "Ti", "Ti", "N", "N", "N", "N", "N", "N", "N", "N", "N", "N", "N", "N", "Ti", "Ti", "Ti", "Ti", "Ti", "Ti", "Ti", "Ti", "Ti", "Ti", "Ti", "Ti", "N", "N", "N", "N", "N", "N", "N", "N", "N", "N", "N", "N", "Ti", "Ti", "Ti", "Ti", "Ti", "Ti", "Ti", "Ti", "Ti", "Ti", "Ti", "Ti", "N", "H", "N", "H", "N", "H", "N", "H", "N", "H", "N", "H", "N", "H", "N", "H", "N", "H", "N", "H", "N", "H", "N", "H", "O", "O", "O", "O", "O", "O", "O", "O", "O", "O", "O", "O"], "positions": [[-1.725, 2.987, 2.95], [-1.725, 5.974, 2.95], [-4.312, 7.468, 2.95], [0.862, 1.494, 2.95], [0.862, 4.481, 2.95], [3.449, 0.0, 2.95], [3.449, 2.987, 2.95], [3.449, 5.974, 2.95], [0.862, 7.468, 2.95], [6.036, 1.494, 2.95], [6.036, 4.481, 2.95], [8.623, 0.0, 2.95], [0.0, 2.987, 4.17], [0.0, 5.974, 4.17], [-2.587, 7.468, 4.17], [2.587, 1.494, 4.17], [2.587, 4.481, 4.17], [5.174, 0.0, 4.17], [5.174, 2.987, 4.17], [5.174, 5.974, 4.17], [2.587, 7.468, 4.17], [7.761, 1.494, 4.17], [-2.587, 4.481, 4.17], [0.0, 0.0, 4.17], [-0.862, 1.494, 5.389], [-0.862, 4.481, 5.389], [-3.449, 5.974, 5.389], [1.725, 0.0, 5.389], [1.725, 2.987, 5.389], [-0.862, 7.468, 5.389], [4.312, 1.494, 5.389], [4.312, 4.481, 5.389], [1.725, 5.974, 5.389], [6.898, 0.0, 5.389], [6.898, 2.987, 5.389], [4.312, 7.468, 5.389], [0.863, 1.494, 6.621], [0.863, 4.481, 6.621], [-1.724, 5.975, 6.621], [3.45, 0.0, 6.621], [3.45, 2.987, 6.621], [0.863, 7.468, 6.621], [6.036, 1.494, 6.621], [6.037, 4.481, 6.621], [3.45, 5.974, 6.621], [8.624, 0.0, 6.621], [-1.724, 2.988, 6.621], [-4.311, 7.468, 6.621], [0.001, 0.001, 7.855], [0.001, 2.988, 7.855], [-2.586, 4.482, 7.855], [-2.585, 7.469, 7.855], [2.588, 1.494, 7.855], [0.002, 5.975, 7.855], [5.174, 0.001, 7.855], [5.175, 2.988, 7.855], [2.588, 4.481, 7.855], [2.588, 7.469, 7.855], [7.762, 1.494, 7.855], [5.175, 5.975, 7.855], [1.726, 0.002, 9.078], [1.726, 2.989, 9.078], [-0.861, 4.482, 9.078], [-0.86, 7.47, 9.078], [4.313, 1.495, 9.078], [1.726, 5.976, 9.078], [6.9, 0.002, 9.078], [6.9, 2.989, 9.078], [4.313, 4.482, 9.078], [4.313, 7.47, 9.077], [-0.861, 1.495, 9.078], [-3.447, 5.976, 9.078], [-4.307, 7.474, 10.319], [0.867, 1.5, 10.319], [-1.72, 2.993, 10.319], [-1.721, 5.98, 10.319], [3.453, 0.006, 10.319], [0.866, 4.487, 10.319], [0.866, 7.474, 10.319], [6.04, 1.499, 10.319], [3.453, 2.993, 10.319], [3.453, 5.98, 10.318], [8.627, 0.006, 10.319], [6.04, 4.487, 10.319], [-2.585, 7.47, 11.394], [-2.59, 7.461, 12.412], [2.589, 1.496, 11.394], [2.584, 1.487, 12.413], [0.002, 2.99, 11.393], [-0.003, 2.98, 12.412], [0.002, 5.977, 11.393], [-0.003, 5.967, 12.412], [5.176, 0.003, 11.393], [5.171, -0.006, 12.412], [2.589, 4.483, 11.393], [2.584, 4.474, 12.412], [2.589, 7.47, 11.393], [2.584, 7.461, 12.411], [7.763, 1.496, 11.393], [7.758, 1.487, 12.412], [5.176, 2.99, 11.393], [5.17, 2.981, 12.412], [5.176, 5.976, 11.393], [5.171, 5.967, 12.411], [0.002, 0.003, 11.393], [-0.004, -0.007, 12.412], [-2.585, 4.483, 11.393], [-2.591, 4.474, 12.412], [6.898, 2.987, 2.0], [6.898, 0.0, 2.0], [4.312, 7.468, 2.0], [4.312, 4.481, 2.0], [4.312, 1.494, 2.0], [1.725, 5.974, 2.0], [1.725, 2.987, 2.0], [1.725, 0.0, 2.0], [-0.862, 7.468, 2.0], [-0.862, 4.481, 2.0], [-0.862, 1.494, 2.0], [-3.449, 5.974, 2.0]], "held_atoms": [0, 1, 2, 3, 4, 5, 6, 7, 8, 9, 10, 11, 12, 13, 14, 15, 16, 17, 18, 19, 20, 21, 22, 23, 24, 25, 26, 27, 28, 29, 30, 31, 32, 33, 34, 35, 108, 109, 110, 111, 112, 113, 114, 115, 116, 117, 118, 119], "kicked_atoms": [88, 89], "direction_of_the_kick": [0, 0, 1], "moves_of_over_0.2_Å_by_the_end_of_the_trial_at_7.098_eV": {"N 88": [0.13, 0.19, 3.48], "H 89": [0.04, -0.05, 1.44]}}, "run_times": ["r²SCAN relaxation in VASP (120 atoms): 2,471 s on 32 vCPUs (AMD EPYC).", "single point in VASP (r²SCAN), 9 runs (118 to 120 atoms): 548 to 2,336 s each on 32 vCPUs (AMD EPYC, Intel Xeon).", "single points of a free atom or molecule in VASP, in several spin states (r²SCAN), 5 runs (2 atoms): 47 to 116 s each on 16 vCPUs (AMD EPYC, Intel Xeon).", "a leg of a r²SCAN trajectory in VASP, 22 runs (120 atoms): 2,618 to 23,564 s each on 32 vCPUs (AMD EPYC, Intel Xeon).", "single points in VASP (r²SCAN, r²SCAN+rVV10, PBEsol, RPBE), 2 runs (118 to 120 atoms): 786 to 1,327 s each on 32 vCPUs (AMD EPYC, Intel Xeon).", "single points of a free atom or molecule in VASP, in several spin states (r²SCAN, r²SCAN+rVV10, PBEsol, RPBE) (2 atoms): 122 s on 16 vCPUs (Intel Xeon).", "r²SCAN single point in VASP, with Bader's charges by critic2 (120 atoms): 421 s on 32 vCPUs (AMD EPYC)."]}